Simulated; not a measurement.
{"material": "amorphous SiO₂/largely crystalline HfO₂ with an oxide layer of 50% Ba and 50% Nd", "family": "dipole layers between amorphous silica and largely crystalline hafnia", "design": {"dopant": "Ba", "codopant": "Nd", "share": 50}, "added_cations_1e14_per_cm2": {"Ba": 3.63, "Nd": 3.63}, "method": "Learned potentials made this structure. NEP89 quenched the two films, and PET-MAD relaxed them, and then, with every mass set to 25 u, melted the middle of the stack at 5000 K, held it at 3200 K for 4.5 ps, cooled it to 1400 K in 9 ps and then to 100 K, and relaxed it. r²SCAN in our DFT code at 500 eV (PAW, Γ point, dipole correction) then relaxed it for up to 12 steps, towards 0.12 eV/Å. Atoms tagged 0 stayed where the potentials put them, and those tagged 2 moved as one body. The undoped stacks' and crystalline oxides' values were calculated beforehand in our DFT code, with the same PAW files. A threshold shift is the vacuum step of a blank, which is the same stack with a layer of HfO₂, less this stack's. The learned potential is poor for open 4f shells, so it melted La in place of Nd, and only the DFT relaxation tells the two apart. There Nd is trivalent, with its 4f electrons held in the core, so their levels are left out of the gap.", "check_against_measurements": "This method missed its check: for six elements, differences between mean shifts were 0.32 V off, where 0.25 was allowed and predicting no change gives 0.44. That supports a large change's direction, and not its size. The other quantities are unchecked. No measured shift was compared for Ba. No measured shift was compared for Nd.", "limits": "There is no silicon channel, gate metal or fixed charge, and the layer was put at the interface by hand. The potentials have no explicit long-range electrostatics. PET-MAD's energies favour large dipoles more than r²SCAN's do, so it probably exaggerates differences between layers. The slab's free faces can set its gap. The melt's height is fixed by an assumed volume for each oxide, which the added thickness mostly repeats.", "note": "This is one small glass. Its step scatters from glass to glass by 0.6 to 1.2 V, depending on the layer, so only the mean of many is a prediction. A state's shares are as our DFT code divides it among the atoms, and another division would give other shares.", "caution": "Some of these results are doubtful; see the notes after them.", "zero_of_the_shifts": "The blank only adds HfO₂ to HfO₂, which should shift nothing, yet its vacuum step lies 0.26 ± 0.05 V from that of the stack with no layer, for an unknown cause. So the zero of these shifts is unsure by about that much, and those from the blank were mostly more negative than the measured ones.", "threshold_shift_of_all_cells_V": {"mean": -1.04, "standard_error": 0.076, "cells": 128, "mean_from_the_stack_with_no_layer": -0.775}, "r2SCAN": {"vacuum_step_hafnia_less_silica_eV": 0.042, "slab_gap_eV": 3.983, "highest_filled_state_shares": {"Si": 0.0, "O": 0.93, "Hf": 0.04, "Ba": 0.0, "Nd": 0.03}, "lowest_empty_state_shares": {"Si": 0.11, "O": 0.65, "Hf": 0.04, "Ba": 0.17, "Nd": 0.04}, "threshold_shift_V": -1.974, "largest_force_left_eV_per_angstrom": 0.086, "dopants": {"Ba": {"effective_coordination_number": 5.01, "oxygen_bond_angstrom": 2.659, "share_of_its_oxygens_on_Si": 0.89, "share_of_its_oxygens_on_Hf": 0.33}, "Nd": {"effective_coordination_number": 6.23, "oxygen_bond_angstrom": 2.431, "share_of_its_oxygens_on_Si": 0.42, "share_of_its_oxygens_on_Hf": 0.74}}, "Si_O_Si_bridges": 39, "oxygens_on_one_Si": 18, "O_O_bonds": 0}, "structure_from_the_learned_potentials": {"cell_angstrom": [10.5, 10.5, 29.0], "elements": "Si O O O O Si Si O O O Si O Si O O Si Si O Si Si O O O O O O O Si O O Si O O O O O O O Si O Si Si O O Si O Si O O O O Si O O O O Si O O O Si O O Si O O Si O O Si Si Si O Hf Hf O O O O O O O O Hf O Hf O O O O O Hf O Hf O Hf O O O O O Hf Hf O O Hf Hf O O O O O Hf Hf O O O O Hf Hf O O O O Hf Hf O O O O Hf Hf O O Hf Hf O Hf Hf O O O Hf O O O Ba O O Nd Ba Nd Nd O Nd Ba O O Ba O O O", "tags": "000001011011011100101010101100101100001101100101011011011110000110100100221222121111112221212121122121112212111222111122122112111222222112212211111111111111111111", "positions_angstrom": [[2.89, 8.423, 5.613], [7.888, 6.806, 5.961], [8.286, 2.009, 6.94], [9.665, 8.575, 5.465], [4.387, 8.602, 5.038], [3.865, 9.716, 16.192], [6.776, 9.222, 8.495], [3.402, 5.717, 9.223], [0.362, 4.495, 12.854], [8.072, 8.752, 7.631], [9.773, 8.673, 11.181], [9.986, 4.868, 10.442], [1.938, 3.24, 6.68], [7.079, 0.138, 9.167], [9.366, 6.47, 14.342], [8.929, 5.953, 9.775], [1.843, 8.073, 8.154], [3.144, 2.26, 6.2], [8.67, 7.882, 14.109], [1.388, 6.0, 6.155], [6.148, 2.107, 10.456], [4.971, 0.527, 5.448], [0.791, 8.861, 11.721], [1.742, 9.541, 5.256], [7.493, 5.701, 10.433], [8.966, 5.626, 8.15], [9.532, 7.424, 10.155], [8.846, 2.612, 15.133], [0.643, 9.047, 7.613], [0.4, 2.81, 6.376], [10.05, 1.016, 10.066], [2.182, 4.626, 5.917], [3.222, 8.122, 12.294], [3.244, 0.617, 16.72], [7.006, 9.18, 5.203], [5.868, 2.868, 5.892], [1.496, 6.551, 7.686], [10.315, 5.756, 5.857], [1.982, 7.899, 11.238], [6.258, 8.128, 9.509], [8.16, 8.385, 6.036], [7.227, 0.871, 10.591], [3.136, 9.03, 14.862], [10.125, 0.452, 5.985], [8.85, 5.644, 6.526], [4.239, 3.409, 9.624], [0.329, 9.528, 6.075], [2.278, 8.304, 9.683], [4.987, 1.571, 7.952], [8.613, 1.761, 10.523], [1.454, 6.403, 11.267], [9.874, 1.693, 6.957], [0.685, 1.405, 11.062], [6.859, 0.043, 11.902], [2.157, 7.042, 5.178], [4.094, 6.593, 14.302], [2.964, 7.67, 13.942], [2.003, 3.978, 10.808], [1.509, 7.009, 13.952], [5.635, 9.435, 7.368], [4.702, 1.822, 6.359], [6.578, 3.609, 8.254], [3.113, 8.473, 7.23], [0.839, 4.936, 11.384], [5.387, 10.182, 15.785], [1.97, 3.516, 8.265], [2.86, 4.245, 9.448], [10.328, 1.296, 8.442], [8.047, 4.34, 6.062], [5.491, 2.623, 9.083], [7.188, 3.207, 6.784], [5.518, 9.542, 5.754], [3.491, 2.011, 22.135], [10.49, 0.541, 23.528], [3.707, 5.178, 15.841], [6.986, 2.011, 22.139], [5.236, 4.498, 23.904], [5.241, 6.94, 23.955], [1.703, 6.274, 16.482], [5.242, 9.748, 23.901], [9.029, 9.152, 15.145], [8.804, 8.54, 20.315], [7.745, 3.804, 14.934], [1.721, 7.37, 18.174], [8.711, 3.211, 20.366], [0.625, 5.386, 14.811], [10.487, 4.539, 21.947], [10.485, 7.262, 22.142], [10.496, 9.79, 21.943], [10.28, 3.546, 18.133], [1.743, 9.745, 23.899], [5.064, 7.262, 18.619], [3.488, 4.54, 21.949], [3.63, 4.239, 19.633], [10.488, 2.014, 22.141], [7.014, 4.246, 19.845], [0.262, 6.314, 18.987], [3.489, 7.26, 22.145], [8.736, 4.498, 23.903], [8.448, 5.7, 19.775], [6.993, 7.258, 22.136], [10.293, 4.463, 19.781], [6.884, 5.006, 16.344], [8.358, 6.204, 16.941], [1.743, 1.687, 23.951], [3.491, 0.541, 23.526], [9.473, 10.332, 16.778], [8.735, 6.943, 23.962], [5.248, 8.63, 20.228], [1.138, 0.747, 19.174], [6.857, 3.772, 17.862], [3.495, 9.785, 21.944], [6.989, 5.792, 23.532], [8.737, 3.128, 22.43], [5.206, 3.92, 15.573], [1.637, 8.659, 20.055], [10.241, 3.422, 15.366], [5.344, 6.294, 16.833], [6.988, 0.543, 23.53], [8.738, 8.378, 22.427], [5.792, 0.511, 18.933], [1.736, 4.495, 23.903], [8.743, 9.751, 23.895], [5.306, 3.233, 20.361], [10.489, 9.837, 19.803], [1.738, 8.376, 22.427], [10.383, 8.685, 17.92], [8.885, 1.78, 13.714], [3.188, 6.426, 19.081], [5.236, 1.692, 23.958], [5.238, 3.131, 22.43], [5.242, 8.376, 22.428], [1.732, 6.937, 23.957], [6.989, 9.788, 21.946], [10.484, 5.791, 23.533], [7.026, 9.719, 19.711], [1.721, 3.761, 20.22], [1.739, 3.129, 22.427], [3.486, 5.79, 23.535], [7.007, 8.187, 18.379], [8.737, 1.691, 23.957], [6.99, 4.536, 21.948], [8.856, 7.183, 18.547], [5.514, 5.636, 19.612], [2.26, 4.158, 14.908], [8.213, 1.394, 16.114], [8.152, 3.829, 12.224], [8.904, 8.473, 12.537], [8.758, 0.074, 18.729], [3.444, 0.058, 19.636], [5.439, 6.214, 8.11], [7.105, 10.451, 14.21], [1.521, 2.442, 17.433], [3.444, 4.228, 17.611], [5.222, 2.035, 17.244], [1.138, 1.786, 13.469], [9.483, 9.965, 10.272], [7.051, 7.983, 14.104], [5.914, 7.492, 11.904], [0.459, 0.747, 16.136], [3.637, 8.666, 17.519], [3.528, 2.21, 18.936]]}, "structure_after_r2SCAN": {"cell_angstrom": [10.5, 10.5, 29.0], "elements": "Si O O O O Si Si O O O Si O Si O O Si Si O Si Si O O O O O O O Si O O Si O O O O O O O Si O Si Si O O Si O Si O O O O Si O O O O Si O O O Si O O Si O O Si O O Si Si Si O Hf Hf O O O O O O O O Hf O Hf O O O O O Hf O Hf O Hf O O O O O Hf Hf O O Hf Hf O O O O O Hf Hf O O O O Hf Hf O O O O Hf Hf O O O O Hf Hf O O Hf Hf O Hf Hf O O O Hf O O O Ba O O Nd Ba Nd Nd O Nd Ba O O Ba O O O", "tags": "000001011011011100101010101100101100001101100101011011011110000110100100221222121111112221212121122121112212111222111122122112111222222112212211111111111111111111", "positions_angstrom": [[2.89, 8.423, 5.613], [7.888, 6.806, 5.961], [8.286, 2.009, 6.94], [9.665, 8.575, 5.465], [4.387, 8.602, 5.038], [4.037, 9.621, 16.013], [6.776, 9.222, 8.495], [3.446, 5.706, 9.136], [0.402, 4.427, 12.752], [8.072, 8.752, 7.631], [9.791, 8.652, 11.117], [10.032, 4.848, 10.366], [1.938, 3.24, 6.68], [7.086, 0.143, 9.146], [9.434, 6.31, 14.107], [8.964, 5.945, 9.761], [1.843, 8.073, 8.154], [3.144, 2.26, 6.2], [8.751, 7.738, 13.989], [1.388, 6.0, 6.155], [6.173, 2.097, 10.447], [4.971, 0.527, 5.448], [0.792, 8.837, 11.694], [1.742, 9.541, 5.256], [7.53, 5.698, 10.421], [8.966, 5.626, 8.15], [9.585, 7.415, 10.076], [9.013, 2.429, 14.952], [0.643, 9.047, 7.613], [0.4, 2.81, 6.376], [10.072, 1.002, 10.05], [2.182, 4.626, 5.917], [3.251, 8.095, 12.216], [3.4, 0.498, 16.568], [7.006, 9.18, 5.203], [5.868, 2.868, 5.892], [1.496, 6.551, 7.686], [10.315, 5.756, 5.857], [1.989, 7.887, 11.206], [6.269, 8.132, 9.513], [8.16, 8.385, 6.036], [7.249, 0.858, 10.579], [3.24, 8.915, 14.754], [10.125, 0.452, 5.985], [8.85, 5.644, 6.526], [4.267, 3.408, 9.619], [0.329, 9.528, 6.075], [2.288, 8.324, 9.666], [4.987, 1.571, 7.952], [8.636, 1.738, 10.496], [1.47, 6.39, 11.18], [9.874, 1.693, 6.957], [0.746, 1.395, 10.987], [6.876, 0.014, 11.871], [2.157, 7.042, 5.178], [4.181, 6.49, 14.091], [3.021, 7.57, 13.833], [2.067, 3.979, 10.775], [1.563, 6.928, 13.856], [5.635, 9.435, 7.368], [4.702, 1.822, 6.359], [6.578, 3.609, 8.254], [3.113, 8.473, 7.23], [0.877, 4.916, 11.313], [5.521, 10.144, 15.544], [1.97, 3.516, 8.265], [2.898, 4.246, 9.411], [10.328, 1.296, 8.442], [8.047, 4.34, 6.062], [5.508, 2.612, 9.084], [7.188, 3.207, 6.784], [5.518, 9.542, 5.754], [3.698, 1.825, 21.842], [10.697, 0.355, 23.235], [3.86, 5.0, 15.588], [7.193, 1.824, 21.847], [5.442, 4.312, 23.612], [5.448, 6.753, 23.663], [1.891, 6.091, 16.295], [5.449, 9.562, 23.608], [9.2, 8.992, 14.995], [9.004, 8.356, 20.023], [7.896, 3.605, 14.748], [1.918, 7.206, 17.967], [8.915, 3.034, 20.074], [0.72, 5.244, 14.709], [10.694, 4.352, 21.655], [10.692, 7.076, 21.85], [10.702, 9.604, 21.651], [10.481, 3.429, 17.842], [1.95, 9.559, 23.606], [5.27, 7.085, 18.36], [3.695, 4.353, 21.656], [3.837, 4.059, 19.375], [10.695, 1.827, 21.849], [7.223, 4.06, 19.568], [0.451, 6.169, 18.742], [3.695, 7.074, 21.852], [8.943, 4.312, 23.61], [8.635, 5.528, 19.474], [7.2, 7.072, 21.844], [10.483, 4.306, 19.496], [7.033, 4.835, 16.108], [8.543, 6.012, 16.67], [1.949, 1.5, 23.658], [3.698, 0.354, 23.233], [9.701, 10.196, 16.571], [8.941, 6.756, 23.67], [5.442, 8.461, 19.949], [1.378, 0.557, 18.971], [6.987, 3.58, 17.593], [3.701, 9.598, 21.652], [7.196, 5.606, 23.239], [8.944, 2.942, 22.137], [5.358, 3.769, 15.261], [1.869, 8.476, 19.786], [10.387, 3.269, 15.161], [5.49, 6.114, 16.574], [7.194, 0.357, 23.238], [8.945, 8.192, 22.135], [5.97, 0.304, 18.628], [1.943, 4.308, 23.611], [8.949, 9.565, 23.603], [5.524, 3.06, 20.075], [10.699, 9.652, 19.551], [1.945, 8.19, 22.134], [10.601, 8.529, 17.659], [9.045, 1.602, 13.538], [3.392, 6.209, 18.796], [5.443, 1.505, 23.665], [5.444, 2.944, 22.137], [5.448, 8.19, 22.136], [1.939, 6.751, 23.664], [7.196, 9.602, 21.654], [10.691, 5.604, 23.24], [7.221, 9.55, 19.432], [1.916, 3.584, 19.906], [1.946, 2.942, 22.135], [3.692, 5.604, 23.242], [7.201, 8.019, 18.095], [8.943, 1.505, 23.664], [7.196, 4.35, 21.656], [9.047, 7.011, 18.268], [5.729, 5.47, 19.34], [2.385, 4.068, 14.613], [8.376, 1.212, 15.926], [8.248, 3.78, 12.171], [8.884, 8.418, 12.434], [8.978, -0.081, 18.51], [3.675, -0.181, 19.357], [5.543, 6.202, 8.138], [7.327, 10.318, 14.101], [1.76, 2.225, 17.358], [3.627, 3.948, 17.322], [5.345, 1.902, 17.043], [1.35, 1.784, 13.359], [9.504, 9.953, 10.227], [7.141, 7.859, 14.068], [5.918, 7.396, 11.918], [0.661, 0.656, 15.952], [3.864, 8.566, 17.339], [3.738, 2.016, 18.747]]}, "notes_on_the_results": {"known_limit": "Where our DFT code holds a lanthanide's 4f shell in the core, it uses pslibrary's PAW files with an added f projector. That projector was set by agreement with VASP, so a repeat in VASP isn't wholly independent. "}, "run_times": ["melt and quench of 2 cells with the learned potential PET-MAD, 64 runs (162 atoms): 2,136 to 4,537 s each on 4 vCPUs (AMD EPYC, Intel Xeon).", "r²SCAN relaxation in our DFT code, 128 runs (162 atoms): 134 to 1,223 s each on 16 vCPUs (AMD EPYC, Intel Xeon).", "HSE06 single point in our DFT code, 4 runs (162 atoms): 414 to 756 s each on 16 vCPUs (AMD EPYC, Intel Xeon)."]}